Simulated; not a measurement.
{"formula": "Fe3Ga", "space_group": "Fm-3m", "property": "the elastic constants, and the bulk, shear and Young's moduli, in a hybrid", "method": {"name": "small strains in a hybrid, starting from the crystal as relaxed in B3LYP", "program": "dft", "run_in": "B3LYP", "in_general": "The crystal is strained slightly along each independent direction, in the hybrid that relaxed it and its own magnetic order. Each cell's atoms are relaxed on a coarse k-mesh, and r²SCAN's change of stress on a fine one corrects for that, except in a magnetic or correlated insulator, or where a strain nearly closes r²SCAN's gap. The moduli are Hill's means at 0 K. The DFT code relaxes the crystal and each strained cell's atoms, and gives the stresses. Our own scripts combine them and fit the constants.", "caveats": ["Those differ slightly, which adds to the error of any difference between the runs, and can by itself fail a check.", "Fe–Ga crystals of this composition are usually body-centred cubic, and only partly ordered. This is their fully ordered form, in Fm-3m, with the same cubic axes."]}, "caution": "Some of these results are doubtful; see the notes after them.", "structure": {"cell": {"a": 5.948}, "sites": [["Fe", "4a", 0, 0, 0], ["Fe", "8c", 0.25, 0.25, 0.25], ["Ga", "4b", 0.5, 0.5, 0.5]], "relaxed_in": "B3LYP", "starting_structure": "a calculated one from the Materials Project"}, "values": {"bulk_modulus_in_GPa": null, "shear_modulus_in_GPa": null, "Young's_modulus_in_GPa": null}, "notes_on_the_results": {"notes": ["There are no reliable elastic constants in B3LYP. A strained cell lies 9.1 meV per atom lower than it would if its stress were linear in the strain, so the stresses give no reliable elastic constants. That can happen where a strain lets an open shell's orbitals or spins settle into another state, or where the crystal is near an instability.", "A linear fit to the stresses all the same gives, in GPa, C₁₁ = 0.1, C₁₂ = 190, C₄₄ = −17.3 (atoms relaxed under strains of about 2%). By those the crystal would be mechanically unstable. These numbers may be far off, and don't count as results."]}, "run_times": {"this_calculation": ["r²SCAN relaxation in a fixed cell for the elastic constants, 3 runs (4 atoms, 18×18×18 k-mesh, spin-polarised): from 19 s (1 step) to 2.8 min (3 steps) on 16 vCPUs, summing to 4.6 min.", "B3LYP relaxation in a fixed cell for the elastic constants, 3 runs (4 atoms, 432 k-points, spin-polarised): from 37 s (1 step) to 7.3 min (3 steps) on 16 vCPUs, summing to 12 min.", "r²SCAN single point for the elastic constants, 5 runs (4 atoms, spin-polarised): from 5 s (432 k-points) to 12 s (9×9×9 k-mesh) on 4 vCPUs (Intel Xeon), summing to 46 s.", "r²SCAN single point for the elastic constants (4 atoms, 18×18×18 k-mesh, spin-polarised): 42 s on 4 vCPUs (Intel Xeon).", "r²SCAN single point for the elastic constants, 2 runs (4 atoms, 18×18×18 k-mesh, spin-polarised): 31 to 47 s each on 16 vCPUs.", "B3LYP single point for the elastic constants, 2 runs (4 atoms, 9×9×9 k-mesh, spin-polarised): 3.7 to 9.2 min each on 16 vCPUs (AMD EPYC).", "Together these used 8.3 vCPU-hours."]}}